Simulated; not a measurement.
{"material": "amorphous Y₀.₆Zr₀.₄O₁.₇ on GaN", "family": "amorphous insulators on GaN and silicon carbide", "design": {"channel": "GaN", "host": "Y", "guest": "Zr", "share": 0.4, "nitrogen": 0}, "what": "one periodic stack of partly crystallised Y₀.₆Zr₀.₄O₁.₇ and GaN(0001), with two interfaces", "formula": "Ga120Y24Zr16H18N120O77", "method": "Quenched from the melt with the learned potential PET-MAD, and partly relaxed in r²SCAN with the channel's inner planes held. The barriers use this stack's line-up, HSE06 edges for the channel, and dielectric-dependent PBE0 edges for the vibrating glass. The channel is two mirrored halves, whose backs are capped with hydrogen and face each other across a gap.", "check_against_measurements": {"summary": "Barriers for holes were compared with 18 photoemission values from three groups, mostly of simple oxides on GaN. A change of insulator within one group's values was 0.63 eV off, against 1.03 eV for predicting no change, but among the metal oxides alone it was hardly better than predicting no change. Barriers for electrons failed the same check (1.6 eV off, no better than no change), and oxynitrides, the interface's own dipole and the other properties are unchecked.", "properties": {"barrier for holes": {"bar": "missed, with an error in a change of 0.63 eV, where 0.5 was allowed and predicting no change gives 1.03", "least_change_taken_as_resolved": "0.65 eV"}}, "failed": {"barrier for electrons": "an error in a change of 1.63 eV, against a bar of 0.50 and 1.60 for predicting no change"}}, "known_limit": "Against 12 measured cases on GaN and SiC, ten of this method's conduction edges were within about 0.8 eV, as often high as low. MgO's was about 3 eV too low, and that of an oxide of Al and Ti 1.5 eV too high. So a change in the barrier for electrons between insulators was no better than predicting none.", "caveats": ["By our own rule, a cell is partly crystallised if its cations' strongest Bragg peak is over half a perfect crystal's. Glassy ones have 0.15 to 0.4 of it, and some lie between.", "The hybrid's gaps of these glasses can miss those of real films by about 2 eV either way. Silica's is 9.9 eV against a measured 8.9 (Afanas'ev and Stesmans, 2000), and MgO's barriers on GaN are 2.3 eV for holes and 0.1 for electrons, against a measured 1.2 and 2.8 (Supardan and colleagues, 2019)."], "quench_ps": 13.8, "partly_crystallised": true, "strongest_bragg_peak_of_the_cations": 0.544, "barriers_ev": {"electrons": 1.779, "holes": 0.899}, "r2scan_gap_at_one_k_point_ev": 2.254, "largest_force_left_ev_angstrom": 0.111, "structure_from_learned_potential": {"lattice_angstrom": [[9.567, 5.524, 0.0], [-9.567, 5.524, 0.0], [0.0, 0.0, 46.057]], "sites_fractional": [["Ga", 0.0004, 0.4985, 0.6098], ["Ga", 0.1688, 0.8306, 0.6089], ["Ga", 0.9992, 0.9983, 0.6018], ["Ga", 0.1646, 0.3297, 0.6109], ["Ga", 0.3323, 0.6647, 0.6096], ["Ga", 0.3308, 0.1603, 0.6099], ["Ga", 0.4927, 0.4924, 0.6073], ["Ga", 0.666, 0.8308, 0.6089], ["Ga", 0.4996, 0.9996, 0.6086], ["Ga", 0.6653, 0.332, 0.6095], ["Ga", 0.833, 0.6635, 0.6101], ["Ga", 0.8318, 0.1637, 0.6107], ["N", 0.166, 0.6642, 0.595], ["N", 0.3322, 0.9973, 0.5947], ["N", 0.167, 0.1654, 0.5951], ["N", 0.3274, 0.4959, 0.5951], ["N", 0.4999, 0.8318, 0.5954], ["N", 0.4956, 0.3265, 0.595], ["N", 0.665, 0.6621, 0.5957], ["N", 0.8322, 0.9984, 0.5947], ["N", 0.6678, 0.1659, 0.5956], ["N", 0.8336, 0.4989, 0.5956], ["N", 0.9998, 0.8305, 0.5954], ["N", 0.9985, 0.3298, 0.5961], ["Ga", 0.1667, 0.6659, 0.5529], ["Ga", 0.3335, 1.0, 0.5527], ["Ga", 0.1689, 0.1689, 0.5523], ["Ga", 0.3321, 0.4997, 0.5529], ["Ga", 0.4994, 0.8328, 0.553], ["Ga", 0.4997, 0.3321, 0.5528], ["Ga", 0.6667, 0.6661, 0.5531], ["Ga", 0.8316, 0.0003, 0.552], ["Ga", 0.667, 0.1669, 0.5532], ["Ga", 0.8335, 0.4996, 0.5533], ["Ga", 0.9999, 0.831, 0.5522], ["Ga", 0.9999, 0.3329, 0.5536], ["N", 0.0, 0.5, 0.5389], ["N", 0.1667, 0.8333, 0.5389], ["N", 0.0, 0.0, 0.5389], ["N", 0.1667, 0.3333, 0.5389], ["N", 0.3333, 0.6667, 0.5389], ["N", 0.3333, 0.1667, 0.5389], ["N", 0.5, 0.5, 0.5389], ["N", 0.6667, 0.8333, 0.5389], ["N", 0.5, 0.0, 0.5389], ["N", 0.6667, 0.3333, 0.5389], ["N", 0.8333, 0.6667, 0.5389], ["N", 0.8333, 0.1667, 0.5389], ["Ga", 0.0, 0.5, 0.4964], ["Ga", 0.1667, 0.8333, 0.4964], ["Ga", 0.0, 0.0, 0.4964], ["Ga", 0.1667, 0.3333, 0.4964], ["Ga", 0.3333, 0.6667, 0.4964], ["Ga", 0.3333, 0.1667, 0.4964], ["Ga", 0.5, 0.5, 0.4964], ["Ga", 0.6667, 0.8333, 0.4964], ["Ga", 0.5, 0.0, 0.4964], ["Ga", 0.6667, 0.3333, 0.4964], ["Ga", 0.8333, 0.6667, 0.4964], ["Ga", 0.8333, 0.1667, 0.4964], ["N", 0.1667, 0.6667, 0.4825], ["N", 0.3333, 1.0, 0.4825], ["N", 0.1667, 0.1667, 0.4825], ["N", 0.3333, 0.5, 0.4825], ["N", 0.5, 0.8333, 0.4825], ["N", 0.5, 0.3333, 0.4825], ["N", 0.6667, 0.6667, 0.4825], ["N", 0.8333, 1.0, 0.4825], ["N", 0.6667, 0.1667, 0.4825], ["N", 0.8333, 0.5, 0.4825], ["N", 0.0, 0.8333, 0.4825], ["N", 1.0, 0.3333, 0.4825], ["Ga", 0.1667, 0.6667, 0.44], ["Ga", 0.3333, 1.0, 0.44], ["Ga", 0.1667, 0.1667, 0.44], ["Ga", 0.3333, 0.5, 0.44], ["Ga", 0.5, 0.8333, 0.44], ["Ga", 0.5, 0.3333, 0.44], ["Ga", 0.6667, 0.6667, 0.44], ["Ga", 0.8333, 1.0, 0.44], ["Ga", 0.6667, 0.1667, 0.44], ["Ga", 0.8333, 0.5, 0.44], ["Ga", 0.0, 0.8333, 0.44], ["Ga", 1.0, 0.3333, 0.44], ["N", 0.0, 0.5, 0.4261], ["N", 0.1667, 0.8333, 0.4261], ["N", 0.0, 0.0, 0.4261], ["N", 0.1667, 0.3333, 0.4261], ["N", 0.3333, 0.6667, 0.4261], ["N", 0.3333, 0.1667, 0.4261], ["N", 0.5, 0.5, 0.4261], ["N", 0.6667, 0.8333, 0.4261], ["N", 0.5, 0.0, 0.4261], ["N", 0.6667, 0.3333, 0.4261], ["N", 0.8333, 0.6667, 0.4261], ["N", 0.8333, 0.1667, 0.4261], ["Ga", 0.0, 0.5, 0.3836], ["Ga", 0.1667, 0.8333, 0.3836], ["Ga", 0.0, 0.0, 0.3836], ["Ga", 0.1667, 0.3333, 0.3836], ["Ga", 0.3333, 0.6667, 0.3836], ["Ga", 0.3333, 0.1667, 0.3836], ["Ga", 0.5, 0.5, 0.3836], ["Ga", 0.6667, 0.8333, 0.3836], ["Ga", 0.5, 0.0, 0.3836], ["Ga", 0.6667, 0.3333, 0.3836], ["Ga", 0.8333, 0.6667, 0.3836], ["Ga", 0.8333, 0.1667, 0.3836], ["N", 0.1667, 0.6667, 0.3697], ["N", 0.3333, 1.0, 0.3697], ["N", 0.1667, 0.1667, 0.3697], ["N", 0.3333, 0.5, 0.3697], ["N", 0.5, 0.8333, 0.3697], ["N", 0.5, 0.3333, 0.3697], ["N", 0.6667, 0.6667, 0.3697], ["N", 0.8333, 1.0, 0.3697], ["N", 0.6667, 0.1667, 0.3697], ["N", 0.8333, 0.5, 0.3697], ["N", 0.0, 0.8333, 0.3697], ["N", 1.0, 0.3333, 0.3697], ["H", 0.3333, 1.0, 0.3476], ["H", 0.1667, 0.1667, 0.3476], ["H", 0.3333, 0.5, 0.3476], ["H", 0.5, 0.8333, 0.3476], ["H", 0.6667, 0.6667, 0.3476], ["H", 0.6667, 0.1667, 0.3476], ["H", 0.8333, 0.5, 0.3476], ["H", 0.0, 0.8333, 0.3476], ["H", 1.0, 0.3333, 0.3476], ["Ga", 0.0014, 0.5033, 0.9974], ["Ga", 0.1617, 0.8282, 0.0013], ["Ga", 0.0055, 0.0015, 0.9994], ["Ga", 0.1665, 0.3351, 0.9972], ["Ga", 0.3345, 0.6728, 0.9985], ["Ga", 0.3361, 0.1666, 0.9987], ["Ga", 0.5004, 0.5023, 0.0071], ["Ga", 0.6627, 0.8364, 0.9996], ["Ga", 0.5046, 0.0044, 0.9997], ["Ga", 0.6722, 0.3423, 0.9989], ["Ga", 0.8346, 0.6736, 0.9988], ["Ga", 0.8311, 0.1687, 0.0071], ["N", 0.167, 0.6636, 0.0141], ["N", 0.3343, 0.9989, 0.0137], ["N", 0.1714, 0.1725, 0.0131], ["N", 0.332, 0.5027, 0.0127], ["N", 0.4987, 0.8356, 0.0144], ["N", 0.5014, 0.335, 0.0138], ["N", 0.6663, 0.6709, 0.0143], ["N", 0.8344, 0.0013, 0.0132], ["N", 0.6673, 0.1744, 0.015], ["N", 0.8372, 0.5076, 0.0132], ["N", 0.9968, 0.835, 0.0152], ["N", 0.001, 0.3355, 0.0134], ["Ga", 0.1666, 0.6661, 0.0561], ["Ga", 0.3332, 0.9994, 0.056], ["Ga", 0.1677, 0.1677, 0.0556], ["Ga", 0.3313, 0.5006, 0.0564], ["Ga", 0.4993, 0.8334, 0.0562], ["Ga", 0.5, 0.3316, 0.0569], ["Ga", 0.6688, 0.6686, 0.057], ["Ga", 0.8339, 0.9986, 0.0567], ["Ga", 0.665, 0.1674, 0.0573], ["Ga", 0.8346, 0.5015, 0.0555], ["Ga", 0.9995, 0.8332, 0.0567], ["Ga", 0.0021, 0.3359, 0.0565], ["N", 0.0, 0.5, 0.0703], ["N", 0.1667, 0.8333, 0.0703], ["N", 0.0, 0.0, 0.0703], ["N", 0.1667, 0.3333, 0.0703], ["N", 0.3333, 0.6667, 0.0703], ["N", 0.3333, 0.1667, 0.0703], ["N", 0.5, 0.5, 0.0703], ["N", 0.6667, 0.8333, 0.0703], ["N", 0.5, 0.0, 0.0703], ["N", 0.6667, 0.3333, 0.0703], ["N", 0.8333, 0.6667, 0.0703], ["N", 0.8333, 0.1667, 0.0703], ["Ga", 0.0, 0.5, 0.1128], ["Ga", 0.1667, 0.8333, 0.1128], ["Ga", 0.0, 0.0, 0.1128], ["Ga", 0.1667, 0.3333, 0.1128], ["Ga", 0.3333, 0.6667, 0.1128], ["Ga", 0.3333, 0.1667, 0.1128], ["Ga", 0.5, 0.5, 0.1128], ["Ga", 0.6667, 0.8333, 0.1128], ["Ga", 0.5, 0.0, 0.1128], ["Ga", 0.6667, 0.3333, 0.1128], ["Ga", 0.8333, 0.6667, 0.1128], ["Ga", 0.8333, 0.1667, 0.1128], ["N", 0.1667, 0.6667, 0.1267], ["N", 0.3333, 1.0, 0.1267], ["N", 0.1667, 0.1667, 0.1267], ["N", 0.3333, 0.5, 0.1267], ["N", 0.5, 0.8333, 0.1267], ["N", 0.5, 0.3333, 0.1267], ["N", 0.6667, 0.6667, 0.1267], ["N", 0.8333, 1.0, 0.1267], ["N", 0.6667, 0.1667, 0.1267], ["N", 0.8333, 0.5, 0.1267], ["N", 0.0, 0.8333, 0.1267], ["N", 1.0, 0.3333, 0.1267], ["Ga", 0.1667, 0.6667, 0.1692], ["Ga", 0.3333, 1.0, 0.1692], ["Ga", 0.1667, 0.1667, 0.1692], ["Ga", 0.3333, 0.5, 0.1692], ["Ga", 0.5, 0.8333, 0.1692], ["Ga", 0.5, 0.3333, 0.1692], ["Ga", 0.6667, 0.6667, 0.1692], ["Ga", 0.8333, 1.0, 0.1692], ["Ga", 0.6667, 0.1667, 0.1692], ["Ga", 0.8333, 0.5, 0.1692], ["Ga", 0.0, 0.8333, 0.1692], ["Ga", 1.0, 0.3333, 0.1692], ["N", 0.0, 0.5, 0.1831], ["N", 0.1667, 0.8333, 0.1831], ["N", 0.0, 0.0, 0.1831], ["N", 0.1667, 0.3333, 0.1831], ["N", 0.3333, 0.6667, 0.1831], ["N", 0.3333, 0.1667, 0.1831], ["N", 0.5, 0.5, 0.1831], ["N", 0.6667, 0.8333, 0.1831], ["N", 0.5, 0.0, 0.1831], ["N", 0.6667, 0.3333, 0.1831], ["N", 0.8333, 0.6667, 0.1831], ["N", 0.8333, 0.1667, 0.1831], ["Ga", 0.0, 0.5, 0.2256], ["Ga", 0.1667, 0.8333, 0.2256], ["Ga", 0.0, 0.0, 0.2256], ["Ga", 0.1667, 0.3333, 0.2256], ["Ga", 0.3333, 0.6667, 0.2256], ["Ga", 0.3333, 0.1667, 0.2256], ["Ga", 0.5, 0.5, 0.2256], ["Ga", 0.6667, 0.8333, 0.2256], ["Ga", 0.5, 0.0, 0.2256], ["Ga", 0.6667, 0.3333, 0.2256], ["Ga", 0.8333, 0.6667, 0.2256], ["Ga", 0.8333, 0.1667, 0.2256], ["N", 0.1667, 0.6667, 0.2395], ["N", 0.3333, 1.0, 0.2395], ["N", 0.1667, 0.1667, 0.2395], ["N", 0.3333, 0.5, 0.2395], ["N", 0.5, 0.8333, 0.2395], ["N", 0.5, 0.3333, 0.2395], ["N", 0.6667, 0.6667, 0.2395], ["N", 0.8333, 1.0, 0.2395], ["N", 0.6667, 0.1667, 0.2395], ["N", 0.8333, 0.5, 0.2395], ["N", 0.0, 0.8333, 0.2395], ["N", 1.0, 0.3333, 0.2395], ["H", 0.3333, 1.0, 0.2616], ["H", 0.1667, 0.1667, 0.2616], ["H", 0.3333, 0.5, 0.2616], ["H", 0.5, 0.8333, 0.2616], ["H", 0.6667, 0.6667, 0.2616], ["H", 0.6667, 0.1667, 0.2616], ["H", 0.8333, 0.5, 0.2616], ["H", 0.0, 0.8333, 0.2616], ["H", 1.0, 0.3333, 0.2616], ["O", 0.3065, 0.1372, 0.6499], ["O", 0.9508, 0.181, 0.8314], ["Y", 0.5632, 0.7405, 0.7434], ["O", 0.2651, 0.9114, 0.8511], ["Zr", 0.7521, 0.7852, 0.9289], ["O", 0.2556, 0.451, 0.7021], ["O", 0.5712, 0.7466, 0.9093], ["Y", 0.1605, 0.3687, 0.8517], ["O", 0.8426, 0.6753, 0.6503], ["O", 0.1861, 0.1275, 0.911], ["Zr", 0.4868, 0.8558, 0.9327], ["O", 0.1262, 0.4785, 0.7695], ["O", 0.3423, 0.6872, 0.9582], ["O", 0.154, 0.3034, 0.6508], ["Zr", 0.651, 0.27, 0.8023], ["O", 0.5909, 0.5623, 0.8528], ["O", 0.0881, 0.1858, 0.7675], ["O", 0.1563, 0.8814, 0.707], ["O", 0.7091, 0.3578, 0.8999], ["Y", 0.5511, 0.0719, 0.7383], ["Y", 0.8945, 0.408, 0.7448], ["O", 0.4629, 0.8561, 0.8399], ["O", 0.836, 0.9589, 0.7857], ["Zr", 0.8143, 0.7367, 0.855], ["Y", 0.9834, 0.6024, 0.8103], ["O", 0.975, 0.9509, 0.849], ["Y", 0.1971, 0.0522, 0.8699], ["O", 0.6492, 0.8324, 0.9603], ["O", 0.7079, 0.1766, 0.7005], ["Y", 0.9934, 0.3248, 0.6743], ["O", 0.7386, 0.3974, 0.8385], ["O", 0.8017, 0.6732, 0.9593], ["O", 0.533, 0.362, 0.7899], ["O", 0.3454, 0.5363, 0.8253], ["Y", 0.4595, 0.6752, 0.8679], ["O", 0.6798, 0.3536, 0.9597], ["O", 0.117, 0.8043, 0.9633], ["Y", 0.0042, 0.6644, 0.6768], ["O", 0.3191, 0.976, 0.7537], ["O", 0.5306, 0.7482, 0.7907], ["Zr", 0.5199, 0.4033, 0.7454], ["O", 0.5621, 0.4507, 0.7013], ["O", 0.6586, 0.341, 0.6487], ["O", 0.3533, 0.7145, 0.7464], ["Y", 0.1835, 0.5284, 0.9279], ["O", 0.2102, 0.2016, 0.835], ["Y", 0.6547, 0.9577, 0.8108], ["O", 0.1569, 0.3494, 0.9577], ["O", 0.3876, 0.4954, 0.7646], ["Zr", 0.0334, 0.0794, 0.8119], ["O", 0.8309, 0.1485, 0.6505], ["Zr", 0.1949, 0.3723, 0.744], ["Zr", 0.1438, 0.7274, 0.877], ["Y", 0.3171, 0.9744, 0.8037], ["O", 0.3561, 0.1505, 0.9598], ["O", 0.1053, 0.956, 0.7873], ["O", 0.5333, 0.7107, 0.6974], ["Zr", 0.1964, 0.9702, 0.9384], ["O", 0.1413, 0.6249, 0.7072], ["O", 0.6038, 0.0197, 0.8997], ["Y", 0.8821, 0.7816, 0.7675], ["O", 0.9992, 0.4961, 0.958], ["O", 0.7879, 0.6694, 0.8983], ["O", 0.6995, 0.8424, 0.8484], ["Y", 0.8462, 0.5289, 0.9328], ["O", 0.8019, 0.6835, 0.8104], ["O", 0.4748, 0.4814, 0.647], ["O", 0.6313, 0.3044, 0.7429], ["O", 0.1722, 0.8298, 0.6488], ["Y", 0.1687, 0.0469, 0.7409], ["O", 0.8641, 0.9694, 0.9106], ["Y", 0.0405, 0.166, 0.9293], ["O", 0.3198, 0.7352, 0.8962], ["Zr", 0.3309, 0.6602, 0.6904], ["O", 0.333, 0.6652, 0.6492], ["O", 0.3103, 0.2702, 0.7303], ["O", 0.4773, 0.1673, 0.8328], ["O", 0.1096, 0.8572, 0.9002], ["O", 0.4306, 0.1531, 0.888], ["Y", 0.5422, 0.1735, 0.9316], ["O", 0.5721, 0.0271, 0.9623], ["Y", 0.5633, 0.3559, 0.8662], ["O", 0.784, 0.1854, 0.7669], ["Y", 0.8779, 0.3761, 0.87], ["O", 0.5373, 0.0556, 0.7883], ["O", 0.4926, 0.003, 0.6486], ["Y", 0.3389, 0.3195, 0.6771], ["O", 0.3635, 0.9482, 0.929], ["Zr", 0.8741, 0.0856, 0.7481], ["O", 0.4426, 0.1566, 0.6998], ["O", 0.9911, 0.2739, 0.7231], ["Y", 0.5626, 0.5654, 0.8057], ["Y", 0.8187, 0.048, 0.8714], ["O", 0.4128, 0.8828, 0.7], ["O", 0.9763, 0.2587, 0.8901], ["Y", 0.6426, 0.9756, 0.6762], ["Zr", 0.654, 0.3201, 0.6901], ["O", 0.8303, 0.43, 0.7868], ["O", 0.6905, 0.1253, 0.8451], ["O", 0.0729, 0.5153, 0.8425], ["O", 0.6804, 0.8355, 0.6484], ["Zr", 0.3285, 0.9841, 0.6746], ["O", 0.2814, 0.4745, 0.8887], ["O", 0.0077, 0.4992, 0.6498], ["O", 0.6633, 0.615, 0.7546], ["O", 0.9405, 0.9444, 0.733], ["Zr", 0.4909, 0.0232, 0.8642], ["Zr", 0.1997, 0.7684, 0.7408], ["O", 0.6799, 0.9577, 0.7298], ["O", 0.2192, 0.7468, 0.7933], ["O", 0.8483, 0.4744, 0.7024], ["O", 0.0173, 0.5497, 0.9011], ["Zr", 0.3089, 0.6267, 0.7906], ["Y", 0.647, 0.6412, 0.6693], ["O", 0.001, 0.6722, 0.757], ["O", 0.9745, 0.6929, 0.8516], ["O", 0.0275, 0.0071, 0.9603]]}, "structure_after_r2scan": {"lattice_angstrom": [[9.567, 5.524, 0.0], [-9.567, 5.524, 0.0], [0.0, 0.0, 46.057]], "sites_fractional": [["Ga", 0.0007, 0.4973, 0.6094], ["Ga", 0.1687, 0.8299, 0.6091], ["Ga", 0.9994, 0.9979, 0.6024], ["Ga", 0.1639, 0.3289, 0.6116], ["Ga", 0.3324, 0.664, 0.6098], ["Ga", 0.3308, 0.1592, 0.6102], ["Ga", 0.4922, 0.4912, 0.6075], ["Ga", 0.6663, 0.8291, 0.6089], ["Ga", 0.4998, 0.9983, 0.6086], ["Ga", 0.6653, 0.331, 0.6097], ["Ga", 0.8338, 0.6623, 0.6102], ["Ga", 0.8314, 0.1622, 0.6105], ["N", 0.1666, 0.664, 0.595], ["N", 0.3324, 0.9965, 0.5948], ["N", 0.1672, 0.1651, 0.5953], ["N", 0.3272, 0.4951, 0.5952], ["N", 0.5002, 0.8307, 0.5953], ["N", 0.4958, 0.3258, 0.5951], ["N", 0.6653, 0.6603, 0.5957], ["N", 0.8322, 0.997, 0.5946], ["N", 0.6675, 0.1651, 0.5955], ["N", 0.8336, 0.4978, 0.5955], ["N", 0.9999, 0.8302, 0.5955], ["N", 0.9985, 0.3285, 0.596], ["Ga", 0.1668, 0.666, 0.5531], ["Ga", 0.3335, 0.9999, 0.5529], ["Ga", 0.1689, 0.1689, 0.5526], ["Ga", 0.3318, 0.4995, 0.5532], ["Ga", 0.4994, 0.8328, 0.5531], ["Ga", 0.4997, 0.332, 0.5531], ["Ga", 0.6667, 0.6657, 0.5532], ["Ga", 0.8317, 0.0002, 0.5522], ["Ga", 0.6669, 0.1669, 0.5533], ["Ga", 0.8334, 0.4994, 0.5533], ["Ga", 1.0, 0.8312, 0.5524], ["Ga", 0.0001, 0.3328, 0.5537], ["N", 0.0, 0.5, 0.5389], ["N", 0.1667, 0.8333, 0.5389], ["N", 0.0, 0.0, 0.5389], ["N", 0.1667, 0.3333, 0.5389], ["N", 0.3333, 0.6667, 0.5389], ["N", 0.3333, 0.1667, 0.5389], ["N", 0.5, 0.5, 0.5389], ["N", 0.6667, 0.8333, 0.5389], ["N", 0.5, 0.0, 0.5389], ["N", 0.6667, 0.3333, 0.5389], ["N", 0.8333, 0.6667, 0.5389], ["N", 0.8333, 0.1667, 0.5389], ["Ga", 0.0, 0.5, 0.4964], ["Ga", 0.1667, 0.8333, 0.4964], ["Ga", 0.0, 0.0, 0.4964], ["Ga", 0.1667, 0.3333, 0.4964], ["Ga", 0.3333, 0.6667, 0.4964], ["Ga", 0.3333, 0.1667, 0.4964], ["Ga", 0.5, 0.5, 0.4964], ["Ga", 0.6667, 0.8333, 0.4964], ["Ga", 0.5, 0.0, 0.4964], ["Ga", 0.6667, 0.3333, 0.4964], ["Ga", 0.8333, 0.6667, 0.4964], ["Ga", 0.8333, 0.1667, 0.4964], ["N", 0.1667, 0.6667, 0.4825], ["N", 0.3333, 1.0, 0.4825], ["N", 0.1667, 0.1667, 0.4825], ["N", 0.3333, 0.5, 0.4825], ["N", 0.5, 0.8333, 0.4825], ["N", 0.5, 0.3333, 0.4825], ["N", 0.6667, 0.6667, 0.4825], ["N", 0.8333, 1.0, 0.4825], ["N", 0.6667, 0.1667, 0.4825], ["N", 0.8333, 0.5, 0.4825], ["N", 0.0, 0.8333, 0.4825], ["N", 1.0, 0.3333, 0.4825], ["Ga", 0.1667, 0.6667, 0.44], ["Ga", 0.3333, 1.0, 0.44], ["Ga", 0.1667, 0.1667, 0.44], ["Ga", 0.3333, 0.5, 0.44], ["Ga", 0.5, 0.8333, 0.44], ["Ga", 0.5, 0.3333, 0.44], ["Ga", 0.6667, 0.6667, 0.44], ["Ga", 0.8333, 1.0, 0.44], ["Ga", 0.6667, 0.1667, 0.44], ["Ga", 0.8333, 0.5, 0.44], ["Ga", 0.0, 0.8333, 0.44], ["Ga", 1.0, 0.3333, 0.44], ["N", 0.0, 0.5, 0.4261], ["N", 0.1667, 0.8333, 0.4261], ["N", 0.0, 0.0, 0.4261], ["N", 0.1667, 0.3333, 0.4261], ["N", 0.3333, 0.6667, 0.4261], ["N", 0.3333, 0.1667, 0.4261], ["N", 0.5, 0.5, 0.4261], ["N", 0.6667, 0.8333, 0.4261], ["N", 0.5, 0.0, 0.4261], ["N", 0.6667, 0.3333, 0.4261], ["N", 0.8333, 0.6667, 0.4261], ["N", 0.8333, 0.1667, 0.4261], ["Ga", 0.0, 0.5, 0.3836], ["Ga", 0.1667, 0.8333, 0.3836], ["Ga", 0.0, 0.0, 0.3836], ["Ga", 0.1667, 0.3333, 0.3836], ["Ga", 0.3333, 0.6667, 0.3836], ["Ga", 0.3333, 0.1667, 0.3836], ["Ga", 0.5, 0.5, 0.3836], ["Ga", 0.6667, 0.8333, 0.3836], ["Ga", 0.5, 0.0, 0.3836], ["Ga", 0.6667, 0.3333, 0.3836], ["Ga", 0.8333, 0.6667, 0.3836], ["Ga", 0.8333, 0.1667, 0.3836], ["N", 0.1667, 0.6667, 0.3697], ["N", 0.3333, 1.0, 0.3697], ["N", 0.1667, 0.1667, 0.3697], ["N", 0.3333, 0.5, 0.3697], ["N", 0.5, 0.8333, 0.3697], ["N", 0.5, 0.3333, 0.3697], ["N", 0.6667, 0.6667, 0.3697], ["N", 0.8333, 1.0, 0.3697], ["N", 0.6667, 0.1667, 0.3697], ["N", 0.8333, 0.5, 0.3697], ["N", 0.0, 0.8333, 0.3697], ["N", 1.0, 0.3333, 0.3697], ["H", 0.3333, 1.0, 0.3476], ["H", 0.1667, 0.1667, 0.3476], ["H", 0.3333, 0.5, 0.3476], ["H", 0.5, 0.8333, 0.3476], ["H", 0.6667, 0.6667, 0.3476], ["H", 0.6667, 0.1667, 0.3476], ["H", 0.8333, 0.5, 0.3476], ["H", 0.0, 0.8333, 0.3476], ["H", 1.0, 0.3333, 0.3476], ["Ga", 0.0025, 0.5043, 0.9979], ["Ga", 0.1625, 0.8304, 0.0006], ["Ga", 0.0076, 0.0039, 0.9989], ["Ga", 0.1675, 0.3365, 0.997], ["Ga", 0.3356, 0.6745, 0.9986], ["Ga", 0.3378, 0.1688, 0.9987], ["Ga", 0.5016, 0.5037, 0.0068], ["Ga", 0.6634, 0.8371, 0.9994], ["Ga", 0.5061, 0.0055, 0.9997], ["Ga", 0.674, 0.3438, 0.9995], ["Ga", 0.835, 0.6756, 0.9989], ["Ga", 0.8317, 0.1695, 0.0067], ["N", 0.1683, 0.6665, 0.014], ["N", 0.3355, 0.0003, 0.0134], ["N", 0.1729, 0.1741, 0.0131], ["N", 0.3332, 0.5041, 0.0127], ["N", 0.5001, 0.837, 0.0145], ["N", 0.5028, 0.3367, 0.0139], ["N", 0.6671, 0.6722, 0.0144], ["N", 0.8359, 0.0025, 0.013], ["N", 0.6684, 0.1751, 0.0152], ["N", 0.8388, 0.51, 0.0135], ["N", 0.9984, 0.8373, 0.0149], ["N", 0.0018, 0.3361, 0.0135], ["Ga", 0.1668, 0.6667, 0.0559], ["Ga", 0.3333, 0.9994, 0.0557], ["Ga", 0.1677, 0.1679, 0.0554], ["Ga", 0.3313, 0.5007, 0.0562], ["Ga", 0.4994, 0.8335, 0.0562], ["Ga", 0.5, 0.3318, 0.0567], ["Ga", 0.6689, 0.6688, 0.0569], ["Ga", 0.8342, 0.9988, 0.0564], ["Ga", 0.6652, 0.1675, 0.0573], ["Ga", 0.8349, 0.502, 0.0556], ["Ga", 0.9997, 0.8336, 0.0564], ["Ga", 0.002, 0.3358, 0.0564], ["N", 0.0, 0.5, 0.0703], ["N", 0.1667, 0.8333, 0.0703], ["N", 0.0, 0.0, 0.0703], ["N", 0.1667, 0.3333, 0.0703], ["N", 0.3333, 0.6667, 0.0703], ["N", 0.3333, 0.1667, 0.0703], ["N", 0.5, 0.5, 0.0703], ["N", 0.6667, 0.8333, 0.0703], ["N", 0.5, 0.0, 0.0703], ["N", 0.6667, 0.3333, 0.0703], ["N", 0.8333, 0.6667, 0.0703], ["N", 0.8333, 0.1667, 0.0703], ["Ga", 0.0, 0.5, 0.1128], ["Ga", 0.1667, 0.8333, 0.1128], ["Ga", 0.0, 0.0, 0.1128], ["Ga", 0.1667, 0.3333, 0.1128], ["Ga", 0.3333, 0.6667, 0.1128], ["Ga", 0.3333, 0.1667, 0.1128], ["Ga", 0.5, 0.5, 0.1128], ["Ga", 0.6667, 0.8333, 0.1128], ["Ga", 0.5, 0.0, 0.1128], ["Ga", 0.6667, 0.3333, 0.1128], ["Ga", 0.8333, 0.6667, 0.1128], ["Ga", 0.8333, 0.1667, 0.1128], ["N", 0.1667, 0.6667, 0.1267], ["N", 0.3333, 1.0, 0.1267], ["N", 0.1667, 0.1667, 0.1267], ["N", 0.3333, 0.5, 0.1267], ["N", 0.5, 0.8333, 0.1267], ["N", 0.5, 0.3333, 0.1267], ["N", 0.6667, 0.6667, 0.1267], ["N", 0.8333, 1.0, 0.1267], ["N", 0.6667, 0.1667, 0.1267], ["N", 0.8333, 0.5, 0.1267], ["N", 0.0, 0.8333, 0.1267], ["N", 1.0, 0.3333, 0.1267], ["Ga", 0.1667, 0.6667, 0.1692], ["Ga", 0.3333, 1.0, 0.1692], ["Ga", 0.1667, 0.1667, 0.1692], ["Ga", 0.3333, 0.5, 0.1692], ["Ga", 0.5, 0.8333, 0.1692], ["Ga", 0.5, 0.3333, 0.1692], ["Ga", 0.6667, 0.6667, 0.1692], ["Ga", 0.8333, 1.0, 0.1692], ["Ga", 0.6667, 0.1667, 0.1692], ["Ga", 0.8333, 0.5, 0.1692], ["Ga", 0.0, 0.8333, 0.1692], ["Ga", 1.0, 0.3333, 0.1692], ["N", 0.0, 0.5, 0.1831], ["N", 0.1667, 0.8333, 0.1831], ["N", 0.0, 0.0, 0.1831], ["N", 0.1667, 0.3333, 0.1831], ["N", 0.3333, 0.6667, 0.1831], ["N", 0.3333, 0.1667, 0.1831], ["N", 0.5, 0.5, 0.1831], ["N", 0.6667, 0.8333, 0.1831], ["N", 0.5, 0.0, 0.1831], ["N", 0.6667, 0.3333, 0.1831], ["N", 0.8333, 0.6667, 0.1831], ["N", 0.8333, 0.1667, 0.1831], ["Ga", 0.0, 0.5, 0.2256], ["Ga", 0.1667, 0.8333, 0.2256], ["Ga", 0.0, 0.0, 0.2256], ["Ga", 0.1667, 0.3333, 0.2256], ["Ga", 0.3333, 0.6667, 0.2256], ["Ga", 0.3333, 0.1667, 0.2256], ["Ga", 0.5, 0.5, 0.2256], ["Ga", 0.6667, 0.8333, 0.2256], ["Ga", 0.5, 0.0, 0.2256], ["Ga", 0.6667, 0.3333, 0.2256], ["Ga", 0.8333, 0.6667, 0.2256], ["Ga", 0.8333, 0.1667, 0.2256], ["N", 0.1667, 0.6667, 0.2395], ["N", 0.3333, 1.0, 0.2395], ["N", 0.1667, 0.1667, 0.2395], ["N", 0.3333, 0.5, 0.2395], ["N", 0.5, 0.8333, 0.2395], ["N", 0.5, 0.3333, 0.2395], ["N", 0.6667, 0.6667, 0.2395], ["N", 0.8333, 1.0, 0.2395], ["N", 0.6667, 0.1667, 0.2395], ["N", 0.8333, 0.5, 0.2395], ["N", 0.0, 0.8333, 0.2395], ["N", 1.0, 0.3333, 0.2395], ["H", 0.3333, 1.0, 0.2616], ["H", 0.1667, 0.1667, 0.2616], ["H", 0.3333, 0.5, 0.2616], ["H", 0.5, 0.8333, 0.2616], ["H", 0.6667, 0.6667, 0.2616], ["H", 0.6667, 0.1667, 0.2616], ["H", 0.8333, 0.5, 0.2616], ["H", 0.0, 0.8333, 0.2616], ["H", 1.0, 0.3333, 0.2616], ["O", 0.3077, 0.1351, 0.65], ["O", 0.9169, 0.1378, 0.8305], ["Y", 0.5668, 0.7373, 0.744], ["O", 0.2653, 0.9068, 0.8518], ["Zr", 0.7539, 0.7899, 0.9284], ["O", 0.2624, 0.4494, 0.7028], ["O", 0.5735, 0.7538, 0.9088], ["Y", 0.1532, 0.3646, 0.8522], ["O", 0.8444, 0.6704, 0.6504], ["O", 0.1852, 0.133, 0.9095], ["Zr", 0.485, 0.857, 0.9326], ["O", 0.1277, 0.4727, 0.7689], ["O", 0.3434, 0.6899, 0.9585], ["O", 0.1527, 0.304, 0.6513], ["Zr", 0.6429, 0.2661, 0.8067], ["O", 0.5896, 0.5679, 0.8532], ["O", 0.0894, 0.1781, 0.7674], ["O", 0.1603, 0.8742, 0.7075], ["O", 0.7094, 0.3673, 0.9017], ["Y", 0.5584, 0.0678, 0.7392], ["Y", 0.89, 0.3917, 0.7463], ["O", 0.4778, 0.8653, 0.842], ["O", 0.836, 0.9457, 0.7837], ["Zr", 0.8203, 0.7369, 0.8543], ["Y", 0.985, 0.596, 0.8096], ["O", 0.9939, 0.9341, 0.8458], ["Y", 0.2068, 0.0618, 0.8682], ["O", 0.6465, 0.8295, 0.9604], ["O", 0.7068, 0.1683, 0.7002], ["Y", 0.9848, 0.3214, 0.6748], ["O", 0.7225, 0.4024, 0.8411], ["O", 0.8025, 0.6775, 0.9597], ["O", 0.5335, 0.3587, 0.7897], ["O", 0.3443, 0.5347, 0.8259], ["Y", 0.4591, 0.6755, 0.8676], ["O", 0.6835, 0.356, 0.9605], ["O", 0.1199, 0.8128, 0.9626], ["Y", 0.0067, 0.6595, 0.6767], ["O", 0.3242, 0.968, 0.7541], ["O", 0.5351, 0.7484, 0.7916], ["Zr", 0.5236, 0.3999, 0.7454], ["O", 0.5668, 0.4474, 0.7011], ["O", 0.659, 0.3377, 0.6489], ["O", 0.3575, 0.7122, 0.7463], ["Y", 0.1865, 0.532, 0.9277], ["O", 0.1994, 0.2027, 0.8345], ["Y", 0.6717, 0.966, 0.8111], ["O", 0.159, 0.3524, 0.9577], ["O", 0.3909, 0.4934, 0.7649], ["Zr", 0.0291, 0.0675, 0.811], ["O", 0.8297, 0.1452, 0.6501], ["Zr", 0.1968, 0.3654, 0.7439], ["Zr", 0.1436, 0.7371, 0.8793], ["Y", 0.3167, 0.9652, 0.8033], ["O", 0.36, 0.1579, 0.9598], ["O", 0.1077, 0.9479, 0.7865], ["O", 0.5368, 0.7061, 0.6977], ["Zr", 0.2001, 0.9815, 0.938], ["O", 0.1463, 0.6222, 0.7067], ["O", 0.6052, 0.0288, 0.9002], ["Y", 0.8855, 0.7748, 0.7669], ["O", 0.0016, 0.498, 0.9588], ["O", 0.7893, 0.6737, 0.8986], ["O", 0.7145, 0.85, 0.8496], ["Y", 0.8497, 0.5336, 0.9341], ["O", 0.8064, 0.6773, 0.8106], ["O", 0.4749, 0.479, 0.6471], ["O", 0.6375, 0.3035, 0.7415], ["O", 0.1708, 0.8283, 0.6488], ["Y", 0.1765, 0.0412, 0.7406], ["O", 0.8627, 0.9778, 0.9115], ["Y", 0.0423, 0.1733, 0.9282], ["O", 0.3191, 0.7357, 0.8972], ["Zr", 0.3349, 0.6562, 0.6906], ["O", 0.3344, 0.6648, 0.6493], ["O", 0.3144, 0.2666, 0.7305], ["O", 0.4574, 0.162, 0.8343], ["O", 0.1078, 0.867, 0.9003], ["O", 0.4314, 0.1572, 0.8898], ["Y", 0.5474, 0.1768, 0.932], ["O", 0.5731, 0.0276, 0.9625], ["Y", 0.56, 0.3671, 0.8702], ["O", 0.7835, 0.1686, 0.7646], ["Y", 0.8775, 0.3926, 0.8702], ["O", 0.5418, 0.0583, 0.7901], ["O", 0.4932, 0.9988, 0.6484], ["Y", 0.3391, 0.3172, 0.6773], ["O", 0.363, 0.9512, 0.9291], ["Zr", 0.8798, 0.0752, 0.7464], ["O", 0.4426, 0.1505, 0.6999], ["O", 0.995, 0.2667, 0.7227], ["Y", 0.5646, 0.5625, 0.8058], ["Y", 0.7998, 0.0511, 0.8739], ["O", 0.4173, 0.8789, 0.6995], ["O", 0.9722, 0.2629, 0.8887], ["Y", 0.6418, 0.9678, 0.6765], ["Zr", 0.656, 0.3149, 0.6904], ["O", 0.8283, 0.41, 0.7897], ["O", 0.6864, 0.1417, 0.845], ["O", 0.0589, 0.4903, 0.8397], ["O", 0.6816, 0.8302, 0.6482], ["Zr", 0.3311, 0.9796, 0.6747], ["O", 0.2803, 0.4744, 0.8887], ["O", 0.0089, 0.4975, 0.6491], ["O", 0.666, 0.6104, 0.7549], ["O", 0.9483, 0.936, 0.7319], ["Zr", 0.4895, 0.0284, 0.8642], ["Zr", 0.2002, 0.7595, 0.7409], ["O", 0.6844, 0.9499, 0.7283], ["O", 0.2202, 0.7388, 0.7941], ["O", 0.8583, 0.4579, 0.7015], ["O", 0.0217, 0.5538, 0.9024], ["Zr", 0.311, 0.6195, 0.7903], ["Y", 0.6488, 0.6366, 0.6695], ["O", 0.9999, 0.6598, 0.7572], ["O", 0.9684, 0.6665, 0.8538], ["O", 0.0326, 0.0155, 0.9598]]}, "definitions": "The barrier for holes is the channel's valence edge less the insulator's, and that for electrons is the insulator's conduction edge less the channel's. By our own rule, the glass's valence edge passes over one filled level for every 20 anions, which in oxides usually puts it 0.2 to 0.7 eV under the highest, and with nitrogen can put it further. Its conduction edge passes over up to as many empty levels that are spread over fewer than ten atoms.", "run_times": ["r²SCAN and HSE06 on the channel's crystal (4 atoms): 11 s on 16 vCPUs (Intel Xeon).", "melt, quench and vibrations of the glass with PET-MAD, 6 runs (100 atoms): 1,414 to 1,990 s each on 4 vCPUs (AMD EPYC).", "r²SCAN relaxation of the glass in the DFT code, 6 runs (100 atoms): 198 to 527 s each on 16 vCPUs (AMD EPYC, Intel Xeon).", "levels of the glass in the DFT code, once with HSE06 and twice with dielectric-dependent PBE0, 6 runs (100 atoms): 188 to 588 s each on 16 vCPUs (AMD EPYC, Intel Xeon).", "melt and quench of the insulator on the channel with PET-MAD, 10 runs (285 atoms): 1,338 to 1,732 s each on 16 vCPUs (AMD EPYC, Intel Xeon).", "r²SCAN relaxation of the stack in the DFT code, 10 runs (375 atoms): 435 to 827 s each on 16 vCPUs (AMD EPYC, Intel Xeon)."]}